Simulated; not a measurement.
{"formula": "BaGe2O5", "space_group": "Cmce", "property": "pair of antisites", "of": {"defect": "Ba and Ge on each other's sites", "ends_as": "another defect, in which an exchanged atom lies far from the site that it was given", "charge": 0}, "method": {"name": "r²SCAN supercell, relaxed in a fixed cell", "program": "dft", "known_error": "It wasn't checked against measurement; in seven tests a larger cell changed it by up to 0.34 eV, and may change it by more where the two atoms aren't neighbours or leave their sites."}, "notes": ["Two nearby atoms of unlike elements, from among Ba and Ge, were exchanged in a supercell of 128 atoms that repeats every 11.1 Å, and all atoms were relaxed in the fixed cell.", "Only the neutral defect was calculated, though in a crystal with a gap a charged one may cost less.", "An element's sites are numbered in the order in which the structure lists them.", "The remaining notes are on the crystal's structure and ground state.", "The measured crystal that matches it was made under high pressure, and may be only metastable at normal pressure.", "The gap in r²SCAN is typically 20 to 30% too narrow, by our tests."], "caution": "Some of these results are doubtful; see the notes after them.", "values": {"energy_to_exchange_two_nearby_atoms_eV": 7.97}, "structure": {"cell": {"a": 5.546, "b": 9.874, "c": 14.359}, "sites": [["Ba", "8f", 0, 0.1629, 0.0806], ["Ge", "8f", 0, -0.0041, 0.359], ["Ge", "8f", 0, 0.1721, 0.8176], ["O", "8e", 0.25, 0.2536, 0.25], ["O", "8f", 0, -0.0055, 0.2386], ["O", "8f", 0, 0.1676, 0.3989], ["O", "16g", 0.2437, 0.0903, 0.9063]], "relaxed_in": "r²SCAN", "starting_structure": "a measured one from the Crystallography Open Database"}, "ground_state": {"method": "r²SCAN", "program": "dft", "energy_above_hull_meV_per_atom": 29, "magnetic_order": "none"}, "notes_on_the_results": {"notes": ["The cheapest pair is Ba–Ge2 (3.77 Å), whose exchange takes 7.97 eV.", "The exchanged Ge ends 1.5 Å from the site that it was given, so the energy is that of what the swap turns into, and not of a plain pair of antisites. The distances that shorten by 0.4 Å or more, to under 3.6 Å, are 3 Ge–O from 2.91 to 1.75 Å, 1 Ba–Ge from 3.77 to 3.08 Å, 1 Ge–O from 2.81 to 1.83 Å, 1 Ba–O from 3.42 to 2.83 Å, 1 Ge–O from 3.29 to 2.02 Å, 1 Ge–Ge from 3.34 to 2.65 Å and 15 more, which may include new bonds. Besides, 1 Ge, 1 Ba and 2 O move by 0.6 to 2.0 Å.", "The crystal's gap in r²SCAN is 2.77 eV, and the swap leaves no level deep in it, and no free electrons or holes. Its filled levels lie up to about 0.3 eV above the valence band.", "A learned potential (PET-OMat) gave DFT its first guesses. It also pushed the atoms around this pair to look for other minima, and the lowest that it reached in that way led DFT to the form that counts. Also relaxed: Ba–Ge1 (3.40 Å) from a pushed guess, 0.30 eV higher; Ba–Ge1 (3.40 Å) from its first guess, 0.37 eV higher; Ba–Ge1 (3.34 Å) from a pushed guess, 0.51 eV higher; Ba–Ge2 (3.77 Å) from its first guess, 0.65 eV higher; Ba–Ge1 (3.34 Å) from its first guess, 0.69 eV higher; Ba–Ge2 (3.62 Å), 1.74 eV higher. A further pair was relaxed only with that potential, which can't rule out Ba–Ge2 (3.53 Å)."]}, "run_times": {"this_property": ["The learned potential PET-OMat, relaxations of a supercell with an antisite pair (128 atoms, 5 defect positions): 3.2 min on 16 vCPUs (AMD EPYC).", "r²SCAN relaxation in a fixed cell, 9 runs (128 atoms, 4 k-points): from 41 s (7 steps) to 2.8 min (17 steps) on 16 vCPUs (AMD EPYC), summing to 14 min.", "r²SCAN single point, 15 runs (128 atoms): from 45 s (4 k-points, spin-polarised) to 1.7 min (16 k-points) on 16 vCPUs (AMD EPYC), summing to 17 min.", "r²SCAN single point, 2 runs (32 atoms): 15 s (16 k-points) and 31 s (64 k-points) on 4 vCPUs (AMD EPYC).", "Together these used 9.0 vCPU-hours.", "Its runs, timed or not, include those on the perfect crystal."]}}